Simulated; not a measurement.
{"formula": "Sr2ScGaTe5", "space_group": "Cmc2_1", "property": "surface energy and band edges", "of": {"face": "(0 2 1)", "terminations": ["half a plane of Te, with Te at 0.86 Å beneath it as cut", "half a plane of Te, with Te at 0.15 Å beneath it as cut"]}, "method": {"name": "r²SCAN+rVV10 on a slab", "program": "dft"}, "notes": ["The cut leaves half of one plane on each side, and a face that ends in a whole plane can have very different values.", "The cut breaks 8.3 Sr–Te (3.37 to 3.61 Å), 2.8 Ga–Te (2.67 Å) and 2.8 Sc–Te (3.11 Å) bonds per nm², besides 1.4 Sr–Te (4.04 Å) contacts, for the two new faces together.", "The slab's two sides differ, so its energy and stress are their means, and any pair of numbers is in the order of the terminations.", "The slab is bare and stoichiometric. A learned potential (PET-OMat) chose its cut and starting positions, from which r²SCAN+rVV10 relaxed it, with its middle held.", "The values leave out spin–orbit coupling.", "The remaining notes are on the crystal's structure and ground state.", "Without spin–orbit coupling, a narrow gap in r²SCAN+rVV10 of a compound of Sb, Te, Hg or Tl can be too wide as well as too narrow.", "With spin–orbit coupling a gap in r²SCAN+rVV10 is usually too narrow, so it needn't be nearer the real one than the gap without."], "caution": "Some of these results are doubtful; see the notes after them.", "structure": {"cell": {"a": 4.292, "b": 19.579, "c": 13.624}, "sites": [["Sr", "4a", 0, 0.1202, 0], ["Sr", "4a", 0, 0.1281, 0.3635], ["Sc", "4a", 0, 0.207, 0.6594], ["Ga", "4a", 0, 0.4388, 0.2514], ["Te", "4a", 0, 0.0488, 0.6376], ["Te", "4a", 0, 0.2923, 0.0162], ["Te", "4a", 0, 0.3093, 0.313], ["Te", "4a", 0, 0.3523, 0.6796], ["Te", "4a", 0, 0.4983, 0.9162]], "relaxed_in": "r²SCAN+rVV10", "starting_structure": "a calculated one from the Alexandria database", "slab": {"atoms": 36, "thickness_A": 15.9, "surface_cell": {"a": 4.29, "b": 16.91, "gamma": 82.7}}}, "values": {"mean_surface_energy_J_per_m2": null, "ionisation_energy_eV": null, "electron_affinity_eV": null}, "ground_state": {"method": "r²SCAN+rVV10", "program": "dft", "energy_above_hull_meV_per_atom": 16, "magnetic_order": "none"}, "notes_on_the_results": {"notes": ["More than 3.5 Å below the face, neighbouring atoms move 0.6 Å against each other as the slab relaxes, so it may no longer be a piece of this crystal. So its figures are unreliable, and none is given as a value."], "on_the_method": {"known_error": "None applies, since it gives no value."}}, "run_times": {"this_property": ["The learned potential PET-OMat, first guess at the structure, which DFT may not use (18 atoms): 9 s on 4 vCPUs (Intel Xeon).", "The learned potential PET-OMat, screening and relaxations of candidate slabs, 4 runs (at most 128 atoms): from 68 s (1 face) to 8.6 min (14 faces) on 16 vCPUs (AMD EPYC), summing to 13 min.", "r²SCAN+rVV10 relaxation in a fixed cell, 9 runs (cell with vacuum): from 82 s (36 atoms, 12 k-points, 6 steps) to 9.8 min (90 atoms, 4 k-points, 13 steps) on 16 vCPUs (Intel Xeon), summing to 42 min.", "r²SCAN+rVV10 single point, 25 runs: from 16 s (18 atoms, 63 k-points) to 8.6 min (54 atoms, 52 k-points, cell with vacuum) on 16 vCPUs, summing to 71 min.", "r²SCAN+rVV10 single point with band energies, 5 runs: from 16 s (18 atoms, 60 k-points, bands at 1 k-point) to 20 min (144 atoms, 6 k-points, bands at 9 k-points, cell with vacuum) on 16 vCPUs (Intel Xeon), summing to 50 min.", "r²SCAN+rVV10 single point with band energies (18 atoms, 40 k-points, bands at 1 k-point): 59 s on 4 vCPUs (Intel Xeon).", "HSE06 single point (18 atoms, 24 k-points): 36 s on 32 vCPUs (Intel Xeon).", "HSE06 single point, 2 runs (36 atoms, 8 k-points, cell with vacuum): 2.8 to 9.5 min each on 16 vCPUs (Intel Xeon).", "Together these used 51 vCPU-hours.", "These runs were for 8 cuts of its faces together."]}}